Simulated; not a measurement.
{"formula": "C14H9BrN2", "space_group": "P2_1", "property": "spin–orbit splittings at the band edges", "method": {"name": "r²SCAN with spin–orbit coupling", "program": "dft", "known_error": "In our tests on 11 semiconductors with no atom heavier than tellurium, r²SCAN's split-off energies were typically 5% under the measured ones (in Carrier and Wei, arXiv:cond-mat/0403409), while its gaps are usually too narrow, and its spin splittings have had only one test against measurement (Sakano et al., arXiv:1205.3005)."}, "notes": ["The bands, and so the gap, were made self-consistent with spin–orbit coupling, with no atom moved.", "Coordinates of k are in the reciprocal axes of the conventional cell.", "The remaining notes are on the crystal's structure and ground state.", "In a crystal of molecules, the gap in r²SCAN+rVV10 was typically 35 to 45% narrower than by G₀W₀ in our tests."], "values": {"r²SCAN_gap_without_the_coupling_eV": 2.6, "r²SCAN_gap_with_the_coupling_eV": 2.59, "valence_top_at": "near k = (0, 0.21, 0)", "conduction_bottom_at": "near k = (0.04, 0.46, −0.21)", "valence_spin_splitting_meV": 11, "conduction_spin_splitting_meV": 0}, "structure": {"cell": {"a": 9.373, "b": 4.894, "c": 12.175, "beta": 105.65}, "sites": [["C", "2a", 0.0299, 0, 0.3806], ["C", "2a", 0.0422, 0.2519, 0.8224], ["C", "2a", 0.0864, 0.1164, 0.9284], ["C", "2a", 0.1007, 0.0722, 0.2944], ["C", "2a", 0.1104, 0.1791, 0.7353], ["C", "2a", 0.1933, 0.9176, 0.9472], ["C", "2a", 0.216, 0.2855, 0.3137], ["C", "2a", 0.2192, 0.9723, 0.7549], ["C", "2a", 0.2569, 0.4379, 0.415], ["C", "2a", 0.2587, 0.8477, 0.8597], ["C", "2a", 0.2876, 0.3397, 0.2288], ["C", "2a", 0.3654, 0.6387, 0.4299], ["C", "2a", 0.395, 0.541, 0.244], ["C", "2a", 0.4346, 0.692, 0.3445], ["H", "2a", 0.0353, 0.1699, 0.9954], ["H", "2a", 0.0593, 0.1021, 0.463], ["H", "2a", 0.2045, 0.4022, 0.483], ["H", "2a", 0.2263, 0.8135, 0.0288], ["H", "2a", 0.2579, 0.2213, 0.1509], ["H", "2a", 0.27, 0.9199, 0.6877], ["H", "2a", 0.396, 0.7559, 0.5084], ["H", "2a", 0.4492, 0.5785, 0.1771], ["H", "2a", 0.4818, 0.3503, 0.6442], ["N", "2a", 0.0632, 0.9479, 0.1943], ["N", "2a", 0.0723, 0.3106, 0.6333], ["Br", "2a", 0.406, 0.5714, 0.8921]], "relaxed_in": "r²SCAN+rVV10", "starting_structure": "a measured one from the Crystallography Open Database"}, "ground_state": {"method": "r²SCAN+rVV10", "program": "dft", "energy_above_hull_meV_per_atom": 266, "magnetic_order": "none"}, "notes_on_the_results": {"notes": ["Without the coupling, neither edge is a threefold level that lies clear of the other bands, so no split-off energy is given.", "Spins at the valence edge: the band's two branches lie 11 meV apart, with their spins along [0 1 0]. The edge is a valley away from the k-points at which time reversal makes them meet, so it has no linear coefficient.", "Spins at the conduction edge: the band's two branches lie within 1 meV of each other. The edge lies 0.120 Å⁻¹ from the zone-boundary point k = (0, 0.5, 0), where time reversal makes them meet, and 7.3 meV lower than the band there. That is more than the splitting, so the edge has been moved by something else, and no linear coefficient describes it.", "The remaining notes are on the crystal's structure and ground state.", "Its volume ends 6% smaller than in the measured structure from which it began. The calculation leaves out thermal and zero-point expansion."]}, "run_times": {"this_property": ["r²SCAN single point, 2 runs (52 atoms): 9 s (18 k-points) and 19 s (72 k-points) on 16 vCPUs (AMD EPYC).", "r²SCAN single point with band energies, 2 runs (52 atoms, 18 k-points): 17 s (bands at 30 k-points) and 25 s (bands at 62 k-points) on 16 vCPUs (AMD EPYC).", "r²SCAN+SOC single point with band energies (52 atoms, 18 k-points, with a search for the band edges over many further k-points): 2.4 min on 16 vCPUs (AMD EPYC).", "Together these used 58 vCPU-minutes."]}}